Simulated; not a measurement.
{"formula": "SiO2", "space_group": "P6_322", "property": "surface energy and band edges", "of": {"face": "(1 0 -1 0)", "termination": "half a plane of O, with Si2O at 1.45 Å beneath it as cut"}, "method": {"name": "r²SCAN on a slab, with HSE06 for the band edges that are marked so", "program": "dft", "known_error": "In our tests on ten faces, ionisation energies were on average 0.4 eV off in HSE06 and 0.8 in r²SCAN, and up to 1.1 and 1.7 too low (MgO), and seven faces' affinities 0.3 and 0.4 eV off on average, and up to 0.9 and 1.2; the surface energy is untested."}, "notes": ["The cut leaves half of one plane on each side, and a face that ends in a whole plane can have very different values.", "The cut breaks 4.6 Si–O (1.61 Å) bonds per nm², for the two new faces together.", "The slab is bare and stoichiometric. A learned potential (PET-OMat) chose its cut and starting positions, from which r²SCAN relaxed it, with its middle held. A reconstruction may have been missed.", "The remaining notes are on the crystal's structure and ground state.", "The gap in r²SCAN is typically 20 to 30% too narrow, by our tests."], "caution": "Some of these results are doubtful; see the notes after them.", "structure": {"cell": {"a": 5.035, "c": 8.565}, "sites": [["Si", "4f", "1/3", "2/3", 0.063], ["O", "2c", "1/3", "2/3", 0.25], ["O", "6g", 0.4129, 0, 0]], "relaxed_in": "r²SCAN", "starting_structure": "a calculated one from the Materials Project", "slab": {"atoms": 120, "thickness_A": 21.8, "surface_cell": {"a": 8.57, "b": 10.07, "gamma": 90.0}}}, "values": {"surface_energy_J_per_m2": 0.6, "ionisation_energy_eV": 8.5, "electron_affinity_eV": 2.32, "ionisation_energy_hse06_eV": 9.39, "electron_affinity_hse06_eV": 2.07, "gap_at_face_eV": 6.17, "tensile_surface_stress_averaged_over_directions_N_per_m": 0.6, "outer_atoms_move_out_from_slab_middle_A": {"O": -0.94}}, "measured": ["Measured on SiO2 (amorphous): electron affinity 0.9 eV (300 K, approximate).", "Measured on SiO2 (amorphous): electron affinity 0.9 eV (298 K).", "Measured on SiO2 (amorphous): ionisation energy 9.4 eV.", "Measured on SiO2 (quartz, P3121): surface energy 1.03 J/m² ((10-10) face).", "Measured on SiO2 (quartz, P3121): surface energy 1 J/m² (single crystal, (10-10) face).", "Measured on SiO2 (quartz, P3121): surface energy 1.03 J/m² (single crystal, (10-10) face, fracture surface energy)."], "ground_state": {"method": "r²SCAN", "program": "dft", "energy_above_hull_meV_per_atom": 13, "magnetic_order": "none"}, "notes_on_the_results": {"notes": ["Relaxing forms new Si–O bonds of 1.66 Å in place of severed ones.", "It moves O atoms by up to 2.4 Å, so the values are of a face that has rearranged, and may no longer end as it was cut.", "The gap is wider than any in our tests, so the band edges may be off by more than in those.", "The remaining notes are on the crystal's structure and ground state.", "The crystal lies 13 meV per atom above another structure of this formula, a measured one (COD 9005017) in space group P3_221."]}, "run_times": {"this_property": ["The learned potential PET-OMat, first guess at the structure, which DFT may not use (12 atoms): 12 s on 4 vCPUs (AMD EPYC).", "The learned potential PET-OMat, screening and relaxations of candidate slabs, 3 runs (at most 128 atoms): from 1.9 min (1 face) to 16 min (12 faces) on 16 vCPUs (AMD EPYC), summing to 22 min.", "r²SCAN relaxation in a fixed cell, 8 runs (cell with vacuum): from 26 s (48 atoms, 8 k-points, 8 steps) to 2.1 min (132 atoms, 4 k-points, 13 steps) on 16 vCPUs (AMD EPYC), summing to 10 min.", "r²SCAN single point, 10 runs (cell with vacuum): from 14 s (84 atoms, 2 k-points) to 47 s (132 atoms, 6 k-points) on 16 vCPUs (AMD EPYC), summing to 4.0 min.", "r²SCAN single point, 3 runs: from 11 s (12 atoms, 90 k-points) to 15 s (24 atoms, 36 k-points) on 4 vCPUs (AMD EPYC), summing to 39 s.", "r²SCAN single point with band energies, 4 runs (cell with vacuum): from 57 s (72 atoms, 12 k-points, bands at 22 k-points) to 2.0 min (132 atoms, 6 k-points, bands at 14 k-points) on 16 vCPUs (AMD EPYC), summing to 5.6 min.", "r²SCAN single point with band energies (12 atoms, 48 k-points, bands at 1 k-point): 6 s on 4 vCPUs (AMD EPYC).", "HSE06 single point with band energies (12 atoms, 48 k-points, bands at 2 k-points): 14 s on 16 vCPUs (AMD EPYC).", "HSE06 single point, 2 runs (cell with vacuum): 59 s (84 atoms, 2 k-points) and 77 s (72 atoms, 4 k-points) on 16 vCPUs (AMD EPYC).", "Together these used 12 vCPU-hours.", "These runs were for 4 cuts of its faces together."]}}